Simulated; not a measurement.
{"formula": "Sr2Ca2Pt3", "space_group": "R-3m", "property": "electric field gradients and quadrupole couplings", "method": {"name": "r²SCAN", "program": "dft", "known_error": "These runs use's own PAW data, which differ from the ground state's."}, "notes": ["The gradients are for atoms at rest. Vzz is the tensor's principal value of largest size. A coupling is the size of eQVzz/h, for the isotope's tabulated quadrupole moment Q (Stone, IAEA, INDC(NDS)-0833, 2021). A site's number counts its element's sites in the structure's order.", "Spin–orbit coupling is left out, which can move the gradients at and beside Pt. In our tests it moved some heavy elements' by next to nothing, and Bi's in Bi₂Se₃ by over half."], "caution": "Some of these results are doubtful; see the notes after them.", "structure": {"cell": {"a": 4.968, "c": 25.451}, "sites": [["Sr", "6c", 0, 0, 0.1224], ["Ca", "6c", 0, 0, 0.3712], ["Pt", "3a", 0, 0, 0], ["Pt", "6c", 0, 0, 0.2543]], "relaxed_in": "r²SCAN", "starting_structure": "a calculated one from the Alexandria database"}, "values": {"sites": {"Sr": {"Vzz_1e21_V_per_m2": -2.95, "asymmetry": 0.0, "isotope": "87Sr", "quadrupole_coupling_size_MHz": 21.8, "highest_NQR_line_MHz": 3.63}, "Ca": {"Vzz_1e21_V_per_m2": 1.81, "asymmetry": 0.0, "isotope": "43Ca", "quadrupole_coupling_size_MHz": 1.78, "highest_NQR_line_MHz": 0.382}, "Pt1": {"Vzz_1e21_V_per_m2": 2.98, "asymmetry": 0.0, "Vzz_axis": "along c (towards a neighbouring Sr)"}, "Pt2": {"Vzz_1e21_V_per_m2": -2.93, "asymmetry": 0.0, "Vzz_axis": "along c (towards a neighbouring Ca)"}}}, "ground_state": {"method": "r²SCAN", "program": "dft", "energy_above_hull_meV_per_atom": 59, "magnetic_order": "none"}, "notes_on_the_results": {"notes": ["By Löwdin's projections in the DFT code, Pt1's d orbitals hold 9.22 electrons, and dxy + dx²−y² − (dxz + dyz)/2 − dz² is +0.01, with z along the axis of Vzz; Pt2's d orbitals hold 9.22 electrons, and dxy + dx²−y² − (dxz + dyz)/2 − dz² is −0.01, with z along the axis of Vzz. These counts move charge from anions to cations, so they compare only between sites with like neighbours, and to about 0.03 electron. A positive imbalance makes Vzz more positive, but uneven p orbitals, which aren't counted, often outweigh it.", "The gradient at Pt1 and Pt2 is what is left of large parts that cancel.", "At Sr and Ca, a coarser mesh of k-points may change the gradient by up to a quarter, or by 0.04 × 10²¹ V/m² where it is small.", "We haven't compared a gradient at Pt1 and Pt2 with measurement, so the known error doesn't cover it."]}, "run_times": {"this_property": ["r²SCAN single point with electric field gradients (7 atoms, 2,704 k-points): 1.7 min on 4 vCPUs (Intel Xeon).", "r²SCAN single point with electric field gradients on a coarser k-mesh as a check (7 atoms, 1,323 k-points): 48 s on 4 vCPUs (Intel Xeon).", "r²SCAN single point (7 atoms, 500 k-points): 14 s on 4 vCPUs (AMD EPYC).", "Together these used 11 vCPU-minutes."]}}